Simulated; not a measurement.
{"series": "W adatoms on bare faces of compounds and semiconductors", "what_changes": "the substrate", "about": "These values are gathered from the members' own records, and the series may have further members that aren't given here. A pair of members is compared in the methods that have both. The methods disagree on it if two put it in opposite orders, each by more than any stated margin, and it's otherwise too close to tell if one is within that margin. Signs are counted likewise. A percentage is null where the mean size is within the margin. Agreement between methods doesn't show that they're right.", "quantities": [{"quantity": "barrier for hopping, in the easiest direction, in eV", "methods_and_checks": ["Plane-wave PAW in the DFT code. Sites and paths were searched on a learned potential that was corrected to each member's first method, and were converged in every semilocal one, while any hybrid's values are single points. A barrier for hopping is the highest saddle on the lowest route that was found from the adatom's lowest site to a copy of it, less that site's energy. On flat faces, mostly of metals, r²SCAN+rVV10's barriers have a median error of 26% against 87 measurements, which misses our mark of 20%. Only 9 of them weren't on metals."], "members": [{"member": "bare AlN(10-10)", "note": "Its own record lists a doubt.", "r²SCAN+rVV10": 0.383, "rev-vdW-DF2": 0.543, "PBEsol": 0.69, "HSE06": 0.296}, {"member": "bare CoSi₂(111), ending in a Si–Co–Si trilayer", "r²SCAN+rVV10": 2.979, "rev-vdW-DF2": 2.731, "RPBE": 2.757}, {"member": "bare MgO(100)", "note": "Its own record lists a doubt.", "r²SCAN+rVV10": 0.739, "rev-vdW-DF2": 1.091, "PBEsol": 1.097, "HSE06": 0.822}, {"member": "bare NiAl(110)", "r²SCAN+rVV10": 1.018, "rev-vdW-DF2": 1.006, "RPBE": 0.913}, {"member": "bare NiSi(010), in the setting Pnma, whose b is the shortest axis", "r²SCAN+rVV10": 2.406, "rev-vdW-DF2": 2.492, "RPBE": 2.359}, {"member": "bare RuAl(110)", "note": "Its own record lists a doubt.", "rev-vdW-DF2": 1.723, "r²SCAN+rVV10": 1.691, "RPBE": 1.576}, {"member": "bare TaC(100)", "r²SCAN+rVV10": 0.332, "rev-vdW-DF2": 0.3, "RPBE": 0.437}, {"member": "bare TiC(100)", "r²SCAN+rVV10": 1.272, "rev-vdW-DF2": 1.206, "RPBE": 1.298}, {"member": "bare TiN(100)", "note": "Its own record lists a doubt.", "r²SCAN+rVV10": 0.589, "rev-vdW-DF2": 0.543, "RPBE": 0.589}, {"member": "bare TiN(111), ending in Ti", "note": "Its own record lists a doubt.", "rev-vdW-DF2": 0.233, "RPBE": 0.223}, {"member": "bare WC(0001), ending in W", "r²SCAN+rVV10": 0.495, "rev-vdW-DF2": 0.542, "RPBE": 0.516}, {"member": "bare ZrN(100)", "note": "Its own record lists a doubt.", "r²SCAN+rVV10": 1.711, "rev-vdW-DF2": 1.592}, {"member": "bare α-Al₂O₃(0001)", "note": "Its own record lists a doubt.", "r²SCAN+rVV10": 0.88, "rev-vdW-DF2": 0.909, "PBEsol": 1.035, "HSE06": 0.783}, {"member": "bare β-Mo₂N(001)", "note": "Its own record lists a doubt, and the adatom is only metastable on the surface. A rearranged structure has an adsorption energy of -6.85 eV in rev-vdW-DF2.", "rev-vdW-DF2": 1.111, "r²SCAN+rVV10": 1.114, "RPBE": 1.004}, {"member": "bare θ-TaN(0001), ending in Ta", "note": "Its own record lists a doubt.", "rev-vdW-DF2": 0.333, "r²SCAN+rVV10": 0.381, "RPBE": 0.332}], "agreement": {"margin": 0.02, "all methods": {"on_each_member's_sign": {"agree": 15, "disagree": 0}, "on_each_pair's_order": {"agree": 92, "disagree": 3, "too_close_to_tell": 6}}, "r²SCAN+rVV10 against rev-vdW-DF2": {"on_each_member's_sign": {"agree": 14, "disagree": 0}, "on_each_pair's_order": {"agree": 83, "disagree": 2, "too_close_to_tell": 6}, "mean_difference": -0.00943, "mean_absolute_difference_as_percent_of_the_mean_size": 7.9, "mean_absolute_difference_in_changes_between_members_as_percent_of_their_mean_size": 17.4}, "RPBE against rev-vdW-DF2": {"on_each_member's_sign": {"agree": 11, "disagree": 0}, "on_each_pair's_order": {"agree": 53, "disagree": 1, "too_close_to_tell": 1}, "mean_difference": -0.0196, "mean_absolute_difference_as_percent_of_the_mean_size": 6.7, "mean_absolute_difference_in_changes_between_members_as_percent_of_their_mean_size": 11.1}, "PBEsol against rev-vdW-DF2": {"on_each_member's_sign": {"agree": 3, "disagree": 0}, "on_each_pair's_order": {"agree": 3, "disagree": 0}, "mean_difference": 0.093, "mean_absolute_difference_as_percent_of_the_mean_size": 11.0, "mean_absolute_difference_in_changes_between_members_as_percent_of_their_mean_size": 25.7}, "HSE06 against rev-vdW-DF2": {"on_each_member's_sign": {"agree": 3, "disagree": 0}, "on_each_pair's_order": {"agree": 3, "disagree": 0}, "mean_difference": -0.214, "mean_absolute_difference_as_percent_of_the_mean_size": 25.2, "mean_absolute_difference_in_changes_between_members_as_percent_of_their_mean_size": 26.1}}}, {"quantity": "adsorption energy, in eV", "methods_and_checks": ["Plane-wave PAW in the DFT code. Sites and paths were searched on a learned potential that was corrected to each member's first method, and were converged in every semilocal one, while any hybrid's values are single points. An adsorption energy is from the clean slab and the free atom, and is negative where the atom binds. Against 26 measured adsorption energies of metal atoms, nearly all on metals, r²SCAN+rVV10's median error is 26% (0.53 eV; always guessing the measured median gives 15%), and it binds too strongly in 21. That misses our mark of 10%."], "members": [{"member": "bare AlN(10-10)", "note": "Its own record lists a doubt.", "r²SCAN+rVV10": -3.281, "rev-vdW-DF2": -3.748, "PBEsol": -3.961, "HSE06+D3(BJ)": -3.389}, {"member": "bare CoSi₂(111), ending in a Si–Co–Si trilayer", "r²SCAN+rVV10": -7.735, "rev-vdW-DF2": -7.817, "RPBE": -6.869}, {"member": "bare GaN(10-10)", "note": "Its own record lists a doubt, and the adatom is only metastable on the surface. A rearranged structure has an adsorption energy of -4.75 eV in r²SCAN+rVV10.", "r²SCAN+rVV10": -4.197, "rev-vdW-DF2": -4.961, "PBEsol": -4.929, "HSE06+D3(BJ)": -4.079}, {"member": "bare Ge(100), with buckled dimers (p(2×2))", "note": "Its own record lists a doubt, and the adatom is only metastable on the surface. A rearranged structure has an adsorption energy of -6.44 eV in r²SCAN+rVV10.", "r²SCAN+rVV10": -5.473}, {"member": "bare InP(110)", "note": "Its own record lists a doubt, and the adatom is only metastable on the surface. A rearranged structure has an adsorption energy of -5.40 eV in r²SCAN+rVV10.", "r²SCAN+rVV10": -4.274, "PBEsol": -5.275, "HSE06+D3(BJ)": -4.113}, {"member": "bare MgO(100)", "note": "Its own record lists a doubt.", "r²SCAN+rVV10": -1.375, "rev-vdW-DF2": -1.672, "PBEsol": -1.648, "HSE06+D3(BJ)": -1.697}, {"member": "bare NiAl(110)", "r²SCAN+rVV10": -4.213, "rev-vdW-DF2": -4.803, "RPBE": -3.729}, {"member": "bare NiSi(010), in the setting Pnma, whose b is the shortest axis", "r²SCAN+rVV10": -6.832, "rev-vdW-DF2": -7.312, "RPBE": -6.327}, {"member": "bare RuAl(110)", "note": "Its own record lists a doubt.", "rev-vdW-DF2": -6.853, "r²SCAN+rVV10": -6.248, "RPBE": -5.703}, {"member": "bare RuO₂(110)", "note": "Its own record lists a doubt, and the adatom is only metastable on the surface. A rearranged structure has an adsorption energy of -9.90 eV in rev-vdW-DF2.", "rev-vdW-DF2": -8.474, "r²SCAN+rVV10": -6.798}, {"member": "bare Si(100), with buckled dimers (p(2×2))", "note": "Its own record lists a doubt, and the adatom is only metastable on the surface. A rearranged structure has an adsorption energy of -7.43 eV in r²SCAN+rVV10.", "r²SCAN+rVV10": -5.857, "rev-vdW-DF2": -6.281, "PBEsol": -6.911, "HSE06+D3(BJ)": -5.561}, {"member": "bare TaC(100)", "r²SCAN+rVV10": -4.235, "rev-vdW-DF2": -4.984, "RPBE": -3.988}, {"member": "bare TiC(100)", "r²SCAN+rVV10": -4.917, "rev-vdW-DF2": -5.611, "RPBE": -4.525}, {"member": "bare TiN(100)", "note": "Its own record lists a doubt.", "r²SCAN+rVV10": -3.272, "rev-vdW-DF2": -3.99, "RPBE": -2.797}, {"member": "bare TiN(111), ending in Ti", "note": "Its own record lists a doubt.", "rev-vdW-DF2": -6.159, "r²SCAN+rVV10": -5.404, "RPBE": -5.095}, {"member": "bare WC(0001), ending in W", "r²SCAN+rVV10": -6.129, "rev-vdW-DF2": -6.731, "RPBE": -5.65}, {"member": "bare ZrN(100)", "note": "Its own record lists a doubt.", "r²SCAN+rVV10": -3.988, "rev-vdW-DF2": -4.605, "RPBE": -3.482}, {"member": "bare anatase TiO₂(101)", "note": "Its own record lists a doubt, and the adatom is only metastable on the surface. A rearranged structure has an adsorption energy of -5.15 eV in r²SCAN+rVV10.", "r²SCAN+rVV10": -3.859, "rev-vdW-DF2": -4.658, "HSE06+D3(BJ)": -3.135}, {"member": "bare cubic TaN(100), distorted", "note": "Its own record lists a doubt, and the adatom is only metastable on the surface. A rearranged structure has an adsorption energy of -6.26 eV in rev-vdW-DF2.", "rev-vdW-DF2": -5.552, "r²SCAN+rVV10": -5.156, "RPBE": -4.901}, {"member": "bare monoclinic HfO₂(-111)", "note": "Its own record lists a doubt, and the adatom is only metastable on the surface. A rearranged structure has an adsorption energy of -4.12 eV in r²SCAN+rVV10.", "r²SCAN+rVV10": -2.272, "rev-vdW-DF2": -2.634, "PBEsol": -2.815, "HSE06+D3(BJ)": -2.205}, {"member": "bare monoclinic ZrO₂(-111)", "note": "Its own record lists a doubt, and the adatom is only metastable on the surface. A rearranged structure has an adsorption energy of -4.19 eV in r²SCAN+rVV10.", "r²SCAN+rVV10": -2.535, "rev-vdW-DF2": -3.335, "PBEsol": -3.565, "HSE06+D3(BJ)": -2.546}, {"member": "bare rutile TiO₂(110)", "note": "Its own record lists a doubt, and the adatom is only metastable on the surface. A rearranged structure has an adsorption energy of -5.93 eV in r²SCAN+rVV10.", "r²SCAN+rVV10": -4.277, "HSE06+D3(BJ)": -3.714}, {"member": "bare tetragonal W₂N(001), of the β-Mo₂N type", "note": "Its own record lists a doubt, and the adatom is only metastable on the surface. A rearranged structure has an adsorption energy of -7.76 eV in rev-vdW-DF2.", "rev-vdW-DF2": -6.369, "r²SCAN+rVV10": -5.8, "RPBE": -5.162}, {"member": "bare wurtzite ZnO(10-10)", "note": "Its own record lists a doubt, and the adatom is only metastable on the surface. A rearranged structure has an adsorption energy of -5.66 eV in r²SCAN+rVV10.", "r²SCAN+rVV10": -3.218, "rev-vdW-DF2": -3.886, "HSE06+D3(BJ)": -2.914}, {"member": "bare α-Al₂O₃(0001)", "note": "Its own record lists a doubt.", "r²SCAN+rVV10": -2.244, "rev-vdW-DF2": -2.529, "PBEsol": -2.546, "HSE06+D3(BJ)": -2.203}, {"member": "bare α-quartz SiO₂(0001), closed by siloxane bridges", "note": "Its own record lists a doubt.", "r²SCAN+rVV10": -0.215, "PBEsol": -0.052, "HSE06+D3(BJ)": -0.365}, {"member": "bare β-Mo₂N(001)", "note": "Its own record lists a doubt, and the adatom is only metastable on the surface. A rearranged structure has an adsorption energy of -6.85 eV in rev-vdW-DF2.", "rev-vdW-DF2": -6.049, "r²SCAN+rVV10": -5.322, "RPBE": -4.709}, {"member": "bare θ-TaN(0001), ending in Ta", "note": "Its own record lists a doubt.", "rev-vdW-DF2": -6.954, "r²SCAN+rVV10": -6.482, "RPBE": -5.991}], "agreement": {"margin": 0.02, "all methods": {"on_each_member's_sign": {"agree": 27, "disagree": 0}, "on_each_pair's_order": {"agree": 293, "disagree": 9, "too_close_to_tell": 4}}, "rev-vdW-DF2 against r²SCAN+rVV10": {"on_each_member's_sign": {"agree": 24, "disagree": 0}, "on_each_pair's_order": {"agree": 268, "disagree": 6, "too_close_to_tell": 2}, "mean_difference": -0.608, "mean_absolute_difference_as_percent_of_the_mean_size": 13.1, "mean_absolute_difference_in_changes_between_members_as_percent_of_their_mean_size": 14.8}, "RPBE against r²SCAN+rVV10": {"on_each_member's_sign": {"agree": 14, "disagree": 0}, "on_each_pair's_order": {"agree": 90, "disagree": 1}, "mean_difference": 0.486, "mean_absolute_difference_as_percent_of_the_mean_size": 9.0, "mean_absolute_difference_in_changes_between_members_as_percent_of_their_mean_size": 12.4}, "HSE06+D3(BJ) against r²SCAN+rVV10": {"on_each_member's_sign": {"agree": 12, "disagree": 0}, "on_each_pair's_order": {"agree": 62, "disagree": 2, "too_close_to_tell": 2}, "mean_difference": 0.14, "mean_absolute_difference_as_percent_of_the_mean_size": 7.6, "mean_absolute_difference_in_changes_between_members_as_percent_of_their_mean_size": 19.6}, "PBEsol against r²SCAN+rVV10": {"on_each_member's_sign": {"agree": 9, "disagree": 0}, "on_each_pair's_order": {"agree": 36, "disagree": 0}, "mean_difference": -0.606, "mean_absolute_difference_as_percent_of_the_mean_size": 22.0, "mean_absolute_difference_in_changes_between_members_as_percent_of_their_mean_size": 24.1}}}]}